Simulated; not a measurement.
{"formula": "Li4Pb3O8", "space_group": "R-3m", "property": "Bader charges", "method": {"name": "r²SCAN, with Bader's analysis of the density", "program": "our DFT code", "known_error": "In our tests on over 100 crystals, our DFT code's and VASP's mean charges of an element differed by 0.01 e in the median, and by about 0.3 e at most, in perchlorates, where our DFT code's match a calculation with all the electrons."}, "notes": ["A Bader charge is not an oxidation state: in a salt it's usually smaller, and in an alloy it also counts how the atoms share the space.", "Our own script averages the atoms' charges, and gives any maximum of the density on a bond between two like atoms of a non-metal or metalloid to those atoms.", "The values leave out spin–orbit coupling.", "The remaining notes are on the crystal's structure and ground state.", "The gap in r²SCAN is typically 20 to 30% too narrow, by our tests."], "structure": {"cell": {"a": 6.434, "c": 15.8}, "sites": [["Li", "3a", 0, 0, 0], ["Li", "3b", 0, 0, 0.5], ["Li", "6c", 0, 0, 0.3601], ["Pb", "9d", 0.5, 0, 0.5], ["O", "6c", 0, 0, 0.2423], ["O", "18h", 0.1629, 0.8371, 0.0928]], "relaxed_in": "r²SCAN", "starting_structure": "a calculated one from the Alexandria database"}, "values": {"mean_charges_e": {"Li": 0.91, "Pb": 2.07, "O": -1.23}, "mean_basin_volumes_Å3": {"Li": 3.5, "Pb": 13.7, "O": 16.7}}, "ground_state": {"method": "r²SCAN", "program": "our DFT code", "energy_above_hull_meV_per_atom": 45, "magnetic_order": "none"}, "run_times": {"this_property": ["Our DFT code, r²SCAN single point with Bader charges (15 atoms, 6×6×6 k-mesh): 9 s on 4 vCPUs (AMD EPYC)."]}}